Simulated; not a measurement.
{"material": "amorphous Si₇₃Zr₁₂Ti₉B₆ oxide", "nominal_atomic_percent": {"B": 2.02, "O": 66.33, "Si": 24.58, "Ti": 3.03, "Zr": 4.04}, "how_its_cells_were_made": "The learned potential PET-MAD-S 1.6 cooled 6 melts of about 100 atoms (starting temperature 4200 to 4500 K) at 110 to 120 K/ps, with its pressure corrected to DFT's, to 45% of their starting temperature, and then to 300 K in a few ps. VASP, in r²SCAN+rVV10 without spin, then relaxed each glass's atoms and volume at 0 K. Springs kept the hot anions from pairing. So fast a quench leaves more disorder than a real glass has, and the composition may really crystallise or unmix.", "cell": "Number 2 of 6. One cell's values scatter about the glass's.", "atoms_in_the_cell": {"B": 2, "O": 65, "Si": 24, "Ti": 3, "Zr": 4}, "structure": {"method": "A learned potential's quench, last relaxed in r²SCAN+rVV10 by our DFT code.", "cubic_cell_side_angstrom": 11.2, "positions_angstrom": {"B": [[8.54, 8.78, 5.96], [9.64, 10.4, 0.21]], "O": [[8.3, 0.77, 3.71], [8.97, 1.35, 9.55], [7.41, 7.93, 0.93], [10.91, 0.57, 4.3], [10.88, 5.93, 4.56], [0.98, 3.6, 9.84], [8.67, 2.91, 0.36], [4.45, 1.21, 7.27], [6.08, 0.19, 5.04], [2.1, 0.24, 1.31], [9.69, 5.88, 7.42], [8.27, 7.03, 9.75], [6.37, 4.65, 2.76], [5.12, 6.93, 2.57], [6.46, 8.91, 9.98], [8.32, 2.58, 7.27], [2.71, 3.3, 7.95], [2.86, 8.52, 3.93], [6.61, 1.4, 10.84], [7.36, 5.13, 7.19], [0.47, 7.8, 6.29], [4.11, 9.26, 8.81], [7.35, 0.35, 7.7], [10.08, 0.54, 7.34], [2.89, 1.95, 3.16], [2.16, 3.37, 1.09], [10.98, 4.34, 0.76], [5.41, 3.55, 7.82], [8.93, 4.75, 2.2], [2.16, 5.65, 11.1], [2.1, 5.62, 5.37], [10.97, 10.44, 0.49], [4.11, 10.8, 2.92], [1.29, 5.54, 8.11], [8.27, 10.01, 5.45], [3.75, 4.5, 2.98], [5.05, 5.66, 6.11], [9.09, 9.36, 10.7], [3.42, 10.36, 6.04], [9.24, 7.9, 5.18], [4.34, 0.01, 10.38], [2.01, 1.32, 6.15], [1.63, 6.48, 2.85], [4.01, 5.05, 9.35], [10.09, 2.36, 2.41], [7.75, 6.81, 3.33], [6.23, 3.28, 5.52], [2.06, 9.8, 10.47], [6.71, 9.64, 3.33], [1.25, 3.96, 3.51], [2.45, 0.03, 8.39], [8.15, 8.35, 7.19], [0.07, 3.34, 7.23], [9.88, 2.66, 5.02], [8.27, 4.75, 4.74], [4.7, 5.16, 0.69], [1.58, 8.83, 1.59], [5.47, 8.21, 5.5], [3.38, 7.47, 7.02], [5.73, 7.3, 8.07], [8.82, 0.23, 0.64], [0.19, 8.43, 3.76], [4.33, 7.31, 10.46], [4.49, 1.56, 1.21], [4.37, 2.55, 9.98]], "Si": [[7.4, 10.75, 4.32], [1.61, 8.12, 3.02], [8.72, 1.14, 7.99], [8.22, 1.47, 10.97], [4.09, 3.55, 8.77], [1.18, 5.47, 4.04], [3.76, 5.82, 10.74], [3.08, 0.44, 6.95], [1.35, 10.14, 0.68], [5.16, 8.18, 9.36], [4.97, 5.31, 2.28], [1.25, 4.28, 0.09], [4.92, 7.2, 6.62], [6.0, 4.46, 6.57], [10.77, 7.55, 4.96], [4.99, 1.38, 10.89], [7.82, 5.18, 3.27], [1.22, 3.93, 8.26], [9.75, 1.55, 3.76], [7.84, 8.33, 10.62], [9.7, 3.58, 1.42], [3.23, 10.4, 9.54], [3.4, 0.78, 2.14], [2.55, 3.44, 2.67]], "Ti": [[8.21, 6.7, 7.96], [1.8, 6.67, 6.8], [6.67, 7.92, 2.54]], "Zr": [[9.21, 4.2, 6.36], [4.37, 9.66, 4.53], [6.22, 1.54, 6.57], [0.08, 1.45, 6.08]]}}, "density": {"method": "The volume that VASP's r²SCAN+rVV10 gave after the learned potential's quench.", "known_error": "It was 4% from the measured density (root mean square) in 45 oxide glasses and dense films.", "g_per_cm3": 2.65}, "thermal_conductivity": {"method": "Calculated by the harmonic theory of Allen and Feldman, in r²SCAN+rVV10 without spin, by our plane-wave PAW DFT code. That relaxed the cell's atoms again at its volume, to 0.003 eV/Å, and found its force constants by perturbation theory, at 500 eV and Γ. They were interpolated to 4×4×4 wavevectors, with the long-ranged forces of the Born charges. A mode's diffusivity sums its couplings to the others by the heat flux, and we gave that sum's delta function a Gaussian's standard deviation of 1.5 meV, which is four spacings of the lower half of the modes. The modes have Bose–Einstein statistics, and the structure is frozen at every temperature. Anharmonicity, the long free paths of sound waves, any electrons' heat and a film's interfaces are left out.", "known_error": "It usually reads low, and it failed its check on films. For about 55 bulk oxide glasses at room temperature, it gave a median 0.8 of the measured value, and 0.65 to 1.1 for eight in ten. About a quarter of those were measured as diffusivities, which we multiplied by our own heat capacities. For 19 oxide and nitride films the median was 0.8 too, but that range was 0.5 to 1.6, and it predicted the changes between one laboratory's films no better than assuming none. In–Zn and In–Ga–Zn oxides read 0.45 to 0.75, and no oxide of Hf or Zr could be checked. Other temperatures are nearly unchecked, and the cold values can be much lower still, as Si₃N₄'s was at 100 K.", "at_300_k_w_per_m_k": 0.783, "along_x_y_and_z_at_300_k_w_per_m_k": [0.853, 0.704, 0.791], "by_temperature_w_per_m_k": {"100 K": 0.417, "150 K": 0.56, "200 K": 0.658, "250 K": 0.729, "300 K": 0.783, "400 K": 0.858, "500 K": 0.906, "600 K": 0.937}}, "dielectric_response": {"method": "Perturbation theory in r²SCAN+rVV10 by our DFT code, on a shifted 2×2×2 mesh, with the ions' part from the harmonic modes at Γ. One soft mode can dominate that part in a cell.", "known_error": "These weren't themselves checked against measurements. In 356 oxide cells both constants were a median 2% above those of a method in VASP, whose static constant erred by about 25% against measured oxides. That one was 1.6 to 1.8 times too high for five of nine films with much La or Zr, and only 0.4 to 0.6 of the four highest measured constants, those of Nb₂O₅, SrTa₂O₆, LaLuO₃ and a bismuth borate.", "electronic_dielectric_constant": 2.53, "static_dielectric_constant": 5.2, "mean_born_charges_e": {"B": 2.49, "O": -1.76, "Si": 3.4, "Ti": 3.64, "Zr": 4.28}}, "run_times": ["r²SCAN+rVV10 relaxation, perturbation theory with a field and Allen–Feldman sums in our DFT code (98 atoms): 454 s on 16 vCPUs (AMD EPYC)."]}